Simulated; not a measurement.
{"formula": "KBiCu2F8", "space_group": "I422", "property": "magnetic ground state among collinear orders", "method": {"name": "r²SCAN", "program": "dft", "known_error": "On insulators without a U in our tests, it told rightly whether a magnet has a net moment or is an antiferromagnet in 124 of 135, missed measured ordered moments by 0.4 μB on average, and gave an order to 9 of 22 that really have none. Its competing phases and elements may have used any of our builds. Put on one zero, their energies agreed within 0.13 meV per atom in nine of ten, but about one magnetic run in fifty ended in another state."}, "notes": ["The moments are spins alone, and a site's is that within a sphere whose radius is about 0.4 of its atom's shortest bond.", "The values with spin–orbit coupling rest on a further run, with no atom moved and the spins started along c. All the others leave it out."], "caution": "Some of these results are doubtful; see the notes after them.", "structure": {"cell": {"a": 5.702, "c": 10.46}, "sites": [["K", "2a", 0, 0, 0], ["Bi", "2b", 0, 0, 0.5], ["Cu", "4d", 0, 0.5, 0.25], ["F", "16k", 0.1483, 0.3112, 0.6255]], "relaxed_in": "r²SCAN", "starting_structure": "a calculated one, made by putting other elements into a structure from the Materials Project or the Crystallography Open Database and relaxing it with the learned potential PET-OMat"}, "values": {"magnetic_order": "antiferromagnetic", "kind_of_order_is_decided_in_this_method": true, "net_moment_μB_per_formula_unit": 0.0, "site_moments_μB": {"Cu": [0.76, -0.76], "F": [0.05, -0.05]}, "with_spin_orbit": {"sizes_of_spin_moments_μB": {"Cu": 0.75}}, "without_it_on_the_same_k_points": {"sizes_of_spin_moments_μB": {"Cu": 0.76}}, "list_of_orders": [{"order": "the ground state's order (spins opposed in none of the Cu–Cu pairs at 4.03 Å and all at 5.23 Å)", "energy_meV_per_magnetic_atom": -2.2}, {"order": "spins opposed in half of the Cu–Cu pairs at 4.03 Å and all at 5.23 Å", "energy_meV_per_magnetic_atom": -1.6}, {"order": "spins opposed in half of the Cu–Cu pairs at 4.03 Å and none at 5.23 Å", "energy_meV_per_magnetic_atom": -1.5}, {"order": "spins opposed in half of the Cu–Cu pairs at 4.03 Å and half at 5.23 Å", "energy_meV_per_magnetic_atom": -1.4}, {"order": "spins opposed in all of the Cu–Cu pairs at 4.03 Å and none at 5.23 Å", "energy_meV_per_magnetic_atom": -1.2}, {"order": "parallel spins", "energy_meV_per_magnetic_atom": 0}]}, "ground_state": {"method": "r²SCAN", "program": "dft", "energy_above_hull_meV_per_atom": 15}, "notes_on_the_results": {"notes": ["By their coarse meshes of k-points, the list's energies can be several meV off.", "Spins are parallel out to 4.03 Å, and opposed in all of the Cu–Cu pairs at 5.23 Å and in none at 5.70 Å. The spins form alternating (001) layers, 5.2 Å apart.", "This is the lowest state found from eight collinear starts. The list's distances and energies, per Cu, are from rougher runs with fewer k-points, on the structure relaxed from parallel spins. With the full k-points, and relaxed only where that promised a gain, this state lies 2.2 meV per Cu below parallel spins. Relaxing this order promised next to no gain, so its structure is the one to which the parallel start relaxed. The list leaves out further states, from −0.5 up.", "Without a U, the gap in r²SCAN of a compound with moments on an open d shell can be several times too narrow."]}}